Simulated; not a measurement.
{"material": "amorphous GeSiO₄ on Si", "family": "amorphous insulators on silicon, germanium and other cubic channels", "design": {"channel": "Si", "host": "Ge", "guest": "Si", "share": 0.5, "nitrogen": 0}, "what": "one periodic stack of amorphous GeSiO₄ and Si(001), with two interfaces", "formula": "Ge21O100Si109", "method": "A stack is periodic, with two abrupt interfaces on Si(001), and has no native oxide, interlayer, hydrogen or fixed charge. The insulator has just enough extra anions to take the electrons of the faces' cut bonds. The insulator was melted and quenched between the faces by the learned potential PET-MAD, with every mass set to 25 u, under restraints that keep the channel whole, its back bonds free of anions, the anions apart and the film unpolarised. Then r²SCAN relaxed it for up to about eight steps at one k-point, with the channel's inner planes held, and lined up the two sides by the potentials at their atoms. The insulator's edges are medians over 6 cells of the glass alone, which PET-MAD quenched and r²SCAN relaxed. They are from PBE0 with 1/ε∞ of exact exchange, in one snapshot of PET-MAD's zero-point and 300 K vibrations. The channel's edges are HSE06's at r²SCAN's lattice, with the valence edge raised as spin–orbit coupling raises r²SCAN's. The code is our DFT code, but for the channel's lattice and spin–orbit shift and the glass's ε∞, which are VASP's.", "check_against_measurements": {"summary": "This method failed its check, against internal photoemission from one group on 12 channels and photoemission from seven groups on silicon. Between channels, a change in the insulator's conduction edge over the channel's valence edge was 0.68 eV off (root mean square), where 0.5 was allowed and predicting no change gives 0.70. A change of insulator was 0.69 eV off for electrons, against 0.64, and 0.87 for holes, against 0.92. Without silica, both were about twice as far off as predicting no change. Against internal photoemission, the conduction edges of insulators other than silica lay 0.5 eV too low on silicon, on average, and 0.5 eV too high on germanium. Barriers for holes were 0.7 eV too high on average, and Al₂O₃'s and HfO₂'s on silicon 0.9 to 2.3 eV too high. Nine of the alloy channels weren't compared, SiGe among them. The channel's gap, which the barrier for electrons subtracts, is unchecked, as are the density, the permittivity and the bonds.", "properties": {}}, "caveats": ["The potential feels no long-range field, and it sets where the ions near the interface end up, and so the interface's dipole. Melting eight pairs again in r²SCAN moved their mean barriers by up to 0.7 eV, and the standard errors leave that out.", "A stack has a gap if r²SCAN gives it over 0.3 eV at its one k-point. The others are averaged in, and the mean is unsound if they are the majority.", "By our own rule, a cell is partly crystallised if its cations' strongest Bragg peak is over half a perfect crystal's. Glassy ones have 0.15 to 0.4 of it, and some lie between.", "The hybrid's gaps of these glasses can miss those of real films by about 2 eV either way. Silica's is 9.9 eV against a measured 8.9 (Afanas'ev and Stesmans, 2000)."], "against_photoemission": "This very pair wasn't compared. In the check's Si₀.₆Hf₀.₄O₂ on Si, the insulator's conduction edge over the channel's valence edge is 0.28 eV above one group's measured value, and the barrier for holes is 1.22 eV above one group's measured value. In the check's SiO₂ on Si, the insulator's conduction edge over the channel's valence edge is 0.11 eV below the median of 3 series of measurements (whose values span 0.2 eV), and the barrier for holes is 1.13 eV above the median of 5 series of measurements (whose values span 0.5 eV). This design may miss by another amount.", "this_stack": {"electron_barrier_ev": null, "hole_barrier_ev": null, "r2scan_gap_at_one_k_point_ev": 0.068}, "mean_of_all_stacks": {"electron_barrier_ev": null, "hole_barrier_ev": null, "percent_with_a_gap": 0.0}, "partly_crystallised": false, "strongest_bragg_peak_of_the_cations": 0.313, "mean_atom_of_the_channel_faces": {"bonds_to_insulator_anions": 2.062, "bonds_to_insulator_cations": 0.0, "bonds_along_the_face": 0.0, "share_with_under_four_bonds": 0.0}, "largest_force_left_ev_angstrom": 0.122, "quench_ps": 13.8, "structure_from_learned_potential": {"lattice_angstrom": [[10.88, 0.0, 0.0], [0.0, 10.88, 0.0], [0.0, 0.0, 32.225]], "sites_fractional": [["Si", 0.9463, 0.9705, 0.4281], ["Si", 0.2831, 0.268, 0.4317], ["Si", 0.9694, 0.4814, 0.421], ["Si", 0.2707, 0.7689, 0.4138], ["Si", 0.4834, 0.967, 0.4228], ["Si", 0.7524, 0.2807, 0.42], ["Si", 0.5354, 0.5735, 0.4201], ["Si", 0.7562, 0.7559, 0.4081], ["Si", 0.1356, 0.3774, 0.3861], ["Si", 0.3706, 0.1207, 0.385], ["Si", 0.1115, 0.8827, 0.3839], ["Si", 0.3825, 0.6369, 0.3719], ["Si", 0.6149, 0.395, 0.3812], ["Si", 0.8661, 0.1276, 0.383], ["Si", 0.6225, 0.8843, 0.3739], ["Si", 0.8809, 0.6196, 0.3735], ["Si", 0.0057, 0.2498, 0.3416], ["Si", 0.2448, 0.0012, 0.3401], ["Si", 0.0057, 0.7534, 0.337], ["Si", 0.2499, 0.499, 0.3382], ["Si", 0.4957, 0.2512, 0.341], ["Si", 0.753, 0.0081, 0.3362], ["Si", 0.5065, 0.7574, 0.3325], ["Si", 0.7468, 0.4986, 0.3356], ["Si", 0.125, 0.125, 0.2954], ["Si", 0.375, 0.375, 0.2954], ["Si", 0.125, 0.625, 0.2954], ["Si", 0.375, 0.875, 0.2954], ["Si", 0.625, 0.125, 0.2954], ["Si", 0.875, 0.375, 0.2954], ["Si", 0.625, 0.625, 0.2954], ["Si", 0.875, 0.875, 0.2954], ["Si", 0.0, 0.0, 0.2532], ["Si", 0.25, 0.25, 0.2532], ["Si", 0.0, 0.5, 0.2532], ["Si", 0.25, 0.75, 0.2532], ["Si", 0.5, 0.0, 0.2532], ["Si", 0.75, 0.25, 0.2532], ["Si", 0.5, 0.5, 0.2532], ["Si", 0.75, 0.75, 0.2532], ["Si", 0.125, 0.375, 0.211], ["Si", 0.375, 0.125, 0.211], ["Si", 0.125, 0.875, 0.211], ["Si", 0.375, 0.625, 0.211], ["Si", 0.625, 0.375, 0.211], ["Si", 0.875, 0.125, 0.211], ["Si", 0.625, 0.875, 0.211], ["Si", 0.875, 0.625, 0.211], ["Si", 0.0, 0.25, 0.1688], ["Si", 0.25, 0.0, 0.1688], ["Si", 0.0, 0.75, 0.1688], ["Si", 0.25, 0.5, 0.1688], ["Si", 0.5, 0.25, 0.1688], ["Si", 0.75, 0.0, 0.1688], ["Si", 0.5, 0.75, 0.1688], ["Si", 0.75, 0.5, 0.1688], ["Si", 0.125, 0.125, 0.1266], ["Si", 0.375, 0.375, 0.1266], ["Si", 0.125, 0.625, 0.1266], ["Si", 0.375, 0.875, 0.1266], ["Si", 0.625, 0.125, 0.1266], ["Si", 0.875, 0.375, 0.1266], ["Si", 0.625, 0.625, 0.1266], ["Si", 0.875, 0.875, 0.1266], ["Si", 0.0004, 0.0032, 0.084], ["Si", 0.2527, 0.2466, 0.0839], ["Si", 0.9995, 0.4967, 0.084], ["Si", 0.246, 0.7527, 0.082], ["Si", 0.4997, 0.9997, 0.0841], ["Si", 0.7509, 0.2511, 0.0828], ["Si", 0.4951, 0.5025, 0.0835], ["Si", 0.7547, 0.7492, 0.0841], ["Si", 0.1201, 0.3665, 0.0427], ["Si", 0.3821, 0.125, 0.0401], ["Si", 0.1257, 0.8851, 0.0392], ["Si", 0.3684, 0.627, 0.0391], ["Si", 0.6201, 0.3743, 0.0417], ["Si", 0.8802, 0.128, 0.0404], ["Si", 0.6222, 0.8701, 0.0439], ["Si", 0.8783, 0.6198, 0.0399], ["Si", 0.0344, 0.2198, 0.9957], ["Si", 0.2465, 0.0157, 0.9977], ["Si", 0.9881, 0.8153, 0.987], ["Si", 0.254, 0.4772, 0.0012], ["Si", 0.4739, 0.2773, 0.9979], ["Si", 0.7583, 0.9862, 0.0045], ["Si", 0.5237, 0.7265, 0.9992], ["Si", 0.7265, 0.5199, 0.0027], ["O", 0.5518, 0.7996, 0.6667], ["O", 0.7856, 0.3787, 0.6757], ["O", 0.4451, 0.1757, 0.5116], ["O", 0.8967, 0.1792, 0.5351], ["O", 0.1223, 0.0245, 0.6388], ["O", 0.6027, 0.0442, 0.561], ["Ge", 0.8457, 0.3242, 0.5534], ["Ge", 0.3524, 0.8204, 0.5561], ["Si", 0.3622, 0.7165, 0.7802], ["O", 0.6327, 0.8545, 0.8376], ["O", 0.9788, 0.7621, 0.6152], ["O", 0.9132, 0.1791, 0.7846], ["O", 0.9727, 0.9417, 0.5492], ["Si", 0.0299, 0.1857, 0.755], ["O", 0.3022, 0.7638, 0.903], ["O", 0.1921, 0.4984, 0.956], ["O", 0.2793, 0.3188, 0.557], ["Ge", 0.4924, 0.9888, 0.7744], ["O", 0.9992, 0.269, 0.9496], ["Ge", 0.3896, 0.4767, 0.6752], ["O", 0.0537, 0.7719, 0.6935], ["O", 0.303, 0.6839, 0.8245], ["Ge", 0.7047, 0.833, 0.7878], ["O", 0.3723, 0.8686, 0.4306], ["O", 0.4644, 0.9384, 0.8923], ["Si", 0.7555, 0.1034, 0.9233], ["O", 0.4987, 0.2615, 0.8687], ["O", 0.6948, 0.5439, 0.8162], ["O", 0.0625, 0.3979, 0.6634], ["O", 0.4164, 0.0999, 0.7456], ["O", 0.9148, 0.3924, 0.5964], ["O", 0.1829, 0.562, 0.8789], ["O", 0.8167, 0.744, 0.6776], ["O", 0.8949, 0.4101, 0.8079], ["O", 0.2396, 0.2065, 0.6948], ["O", 0.7592, 0.2502, 0.9215], ["Ge", 0.9714, 0.783, 0.5618], ["O", 0.4468, 0.759, 0.5947], ["Ge", 0.9894, 0.5333, 0.5156], ["O", 0.1733, 0.3219, 0.8938], ["O", 0.6662, 0.5695, 0.6459], ["O", 0.4742, 0.2318, 0.5941], ["Si", 0.3254, 0.613, 0.4842], ["O", 0.0759, 0.3996, 0.526], ["Ge", 0.5633, 0.2677, 0.8166], ["O", 0.3337, 0.6972, 0.5237], ["Si", 0.3856, 0.3484, 0.5916], ["O", 0.0071, 0.1112, 0.7115], ["O", 0.0881, 0.843, 0.7831], ["O", 0.1431, 0.119, 0.9846], ["Ge", 0.6383, 0.6261, 0.7729], ["O", 0.0019, 0.5615, 0.4617], ["O", 0.8513, 0.4504, 0.5182], ["O", 0.6692, 0.2289, 0.4586], ["O", 0.2139, 0.258, 0.4768], ["O", 0.8409, 0.7276, 0.5345], ["Si", 0.701, 0.7209, 0.5524], ["O", 0.4153, 0.9475, 0.5302], ["O", 0.8679, 0.3733, 0.4307], ["Ge", 0.1486, 0.8178, 0.7349], ["Ge", 0.6087, 0.9547, 0.5156], ["O", 0.8528, 0.8785, 0.9891], ["Ge", 0.6848, 0.7281, 0.6482], ["O", 0.8935, 0.0492, 0.9257], ["O", 0.4253, 0.3178, 0.4403], ["O", 0.3074, 0.954, 0.9564], ["Ge", 0.0567, 0.2143, 0.9013], ["O", 0.9658, 0.6731, 0.0012], ["O", 0.6339, 0.9447, 0.7545], ["Si", 0.8383, 0.5287, 0.8319], ["Si", 0.2213, 0.7012, 0.8662], ["O", 0.9095, 0.9522, 0.6609], ["Si", 0.2394, 0.9566, 0.6186], ["Ge", 0.9195, 0.3405, 0.6477], ["Si", 0.6013, 0.4476, 0.5504], ["O", 0.9766, 0.0295, 0.4731], ["O", 0.3744, 0.4368, 0.9077], ["O", 0.693, 0.5433, 0.7293], ["Ge", 0.2597, 0.0956, 0.7344], ["O", 0.725, 0.2499, 0.8311], ["O", 0.6111, 0.7942, 0.5208], ["Si", 0.2133, 0.3599, 0.515], ["O", 0.2777, 0.4778, 0.4939], ["Ge", 0.7567, 0.4088, 0.917], ["Si", 0.2276, 0.4528, 0.9089], ["Si", 0.4924, 0.3473, 0.9084], ["Si", 0.6729, 0.4748, 0.6854], ["Ge", 0.5284, 0.2771, 0.482], ["O", 0.8412, 0.4914, 0.8812], ["O", 0.231, 0.6783, 0.4514], ["O", 0.4733, 0.4594, 0.5754], ["O", 0.5224, 0.0609, 0.8229], ["Si", 0.421, 0.7637, 0.6447], ["O", 0.6895, 0.056, 0.9662], ["O", 0.4751, 0.6229, 0.7692], ["O", 0.5678, 0.4193, 0.5018], ["O", 0.3232, 0.393, 0.6342], ["O", 0.859, 0.8564, 0.7829], ["O", 0.0386, 0.8387, 0.9404], ["O", 0.1136, 0.0631, 0.8951], ["O", 0.6571, 0.6593, 0.4295], ["O", 0.6252, 0.6217, 0.9869], ["Ge", 0.9998, 0.9463, 0.901], ["O", 0.4561, 0.5932, 0.4615], ["O", 0.9203, 0.6482, 0.823], ["O", 0.0614, 0.6608, 0.5395], ["O", 0.4822, 0.7891, 0.956], ["O", 0.3291, 0.0564, 0.5979], ["O", 0.2636, 0.707, 0.742], ["O", 0.9112, 0.9073, 0.8583], ["O", 0.8064, 0.466, 0.9645], ["O", 0.7666, 0.9871, 0.5051], ["O", 0.561, 0.9922, 0.4639], ["O", 0.9495, 0.236, 0.8626], ["O", 0.6799, 0.0472, 0.8853], ["Si", 0.9978, 0.0701, 0.6634], ["O", 0.3809, 0.6304, 0.6611], ["O", 0.6609, 0.5807, 0.5527], ["Ge", 0.163, 0.3491, 0.7029], ["O", 0.0597, 0.3288, 0.7436], ["O", 0.5348, 0.4134, 0.6853], ["Si", 0.3869, 0.8626, 0.9264], ["O", 0.1031, 0.7878, 0.8596], ["O", 0.931, 0.1818, 0.6391], ["O", 0.5022, 0.2548, 0.949], ["O", 0.1569, 0.1303, 0.7748], ["O", 0.2089, 0.8619, 0.579], ["O", 0.2187, 0.9518, 0.7165], ["Si", 0.8987, 0.0366, 0.5182], ["Ge", 0.45, 0.0992, 0.5636], ["O", 0.279, 0.4543, 0.7136], ["O", 0.3643, 0.3782, 0.9952], ["O", 0.6877, 0.3318, 0.5643], ["Ge", 0.9746, 0.8032, 0.8206], ["O", 0.3168, 0.8686, 0.6507], ["O", 0.4018, 0.8608, 0.7824], ["Si", 0.8682, 0.269, 0.8222], ["Si", 0.5757, 0.973, 0.8613], ["Si", 0.9435, 0.8078, 0.6623], ["O", 0.8511, 0.8521, 0.4318], ["O", 0.7097, 0.7826, 0.598], ["O", 0.6036, 0.4472, 0.9104]]}, "structure_after_r2scan": {"lattice_angstrom": [[10.88, 0.0, 0.0], [0.0, 10.88, 0.0], [0.0, 0.0, 32.225]], "sites_fractional": [["Si", 0.9469, 0.9642, 0.4294], ["Si", 0.2844, 0.2613, 0.432], ["Si", 0.9687, 0.4757, 0.4226], ["Si", 0.2716, 0.7663, 0.4166], ["Si", 0.4861, 0.9606, 0.4245], ["Si", 0.753, 0.2759, 0.4216], ["Si", 0.5357, 0.5702, 0.4227], ["Si", 0.7566, 0.7507, 0.4107], ["Si", 0.1362, 0.3739, 0.3868], ["Si", 0.3738, 0.1157, 0.3854], ["Si", 0.1125, 0.8786, 0.3848], ["Si", 0.382, 0.6333, 0.3737], ["Si", 0.6155, 0.393, 0.3821], ["Si", 0.8673, 0.1235, 0.3838], ["Si", 0.6236, 0.8793, 0.3749], ["Si", 0.8814, 0.6161, 0.3748], ["Si", 0.005, 0.248, 0.3421], ["Si", 0.2455, 0.9986, 0.3407], ["Si", 0.0043, 0.7514, 0.3378], ["Si", 0.2495, 0.4976, 0.339], ["Si", 0.4965, 0.2502, 0.3415], ["Si", 0.7521, 0.0057, 0.3371], ["Si", 0.5046, 0.7543, 0.3338], ["Si", 0.7462, 0.4979, 0.3365], ["Si", 0.125, 0.125, 0.2954], ["Si", 0.375, 0.375, 0.2954], ["Si", 0.125, 0.625, 0.2954], ["Si", 0.375, 0.875, 0.2954], ["Si", 0.625, 0.125, 0.2954], ["Si", 0.875, 0.375, 0.2954], ["Si", 0.625, 0.625, 0.2954], ["Si", 0.875, 0.875, 0.2954], ["Si", 0.0, 0.0, 0.2532], ["Si", 0.25, 0.25, 0.2532], ["Si", 0.0, 0.5, 0.2532], ["Si", 0.25, 0.75, 0.2532], ["Si", 0.5, 0.0, 0.2532], ["Si", 0.75, 0.25, 0.2532], ["Si", 0.5, 0.5, 0.2532], ["Si", 0.75, 0.75, 0.2532], ["Si", 0.125, 0.375, 0.211], ["Si", 0.375, 0.125, 0.211], ["Si", 0.125, 0.875, 0.211], ["Si", 0.375, 0.625, 0.211], ["Si", 0.625, 0.375, 0.211], ["Si", 0.875, 0.125, 0.211], ["Si", 0.625, 0.875, 0.211], ["Si", 0.875, 0.625, 0.211], ["Si", 0.0, 0.25, 0.1688], ["Si", 0.25, 0.0, 0.1688], ["Si", 0.0, 0.75, 0.1688], ["Si", 0.25, 0.5, 0.1688], ["Si", 0.5, 0.25, 0.1688], ["Si", 0.75, 0.0, 0.1688], ["Si", 0.5, 0.75, 0.1688], ["Si", 0.75, 0.5, 0.1688], ["Si", 0.125, 0.125, 0.1266], ["Si", 0.375, 0.375, 0.1266], ["Si", 0.125, 0.625, 0.1266], ["Si", 0.375, 0.875, 0.1266], ["Si", 0.625, 0.125, 0.1266], ["Si", 0.875, 0.375, 0.1266], ["Si", 0.625, 0.625, 0.1266], ["Si", 0.875, 0.875, 0.1266], ["Si", 0.0019, 0.0016, 0.0846], ["Si", 0.2534, 0.2455, 0.0843], ["Si", 0.0003, 0.496, 0.085], ["Si", 0.2479, 0.751, 0.083], ["Si", 0.5003, 0.9987, 0.085], ["Si", 0.7518, 0.2499, 0.0833], ["Si", 0.4964, 0.5003, 0.0839], ["Si", 0.7558, 0.7475, 0.0847], ["Si", 0.1186, 0.365, 0.0438], ["Si", 0.3824, 0.1218, 0.0409], ["Si", 0.1268, 0.8812, 0.0408], ["Si", 0.3691, 0.6252, 0.0402], ["Si", 0.6206, 0.371, 0.0421], ["Si", 0.8793, 0.1257, 0.0413], ["Si", 0.6213, 0.8683, 0.0454], ["Si", 0.878, 0.6167, 0.0416], ["Si", 0.0331, 0.2164, 0.9978], ["Si", 0.2459, 0.0118, 0.9992], ["Si", 0.9876, 0.8124, 0.9895], ["Si", 0.2552, 0.4745, 0.0035], ["Si", 0.4739, 0.2739, 0.9987], ["Si", 0.7577, 0.9827, 0.0066], ["Si", 0.524, 0.7251, 0.0012], ["Si", 0.7267, 0.5174, 0.004], ["O", 0.5533, 0.7841, 0.6692], ["O", 0.7821, 0.3646, 0.6781], ["O", 0.4465, 0.1651, 0.5119], ["O", 0.8997, 0.1663, 0.5378], ["O", 0.123, 0.0099, 0.6419], ["O", 0.5997, 0.0302, 0.5622], ["Ge", 0.8452, 0.3117, 0.5543], ["Ge", 0.3513, 0.8088, 0.5578], ["Si", 0.362, 0.7079, 0.7833], ["O", 0.6362, 0.8465, 0.8388], ["O", 0.9797, 0.7476, 0.6171], ["O", 0.916, 0.1674, 0.788], ["O", 0.9772, 0.9286, 0.5508], ["Si", 0.0306, 0.1718, 0.7571], ["O", 0.2974, 0.7577, 0.9066], ["O", 0.1928, 0.4941, 0.9585], ["O", 0.2796, 0.3096, 0.5564], ["Ge", 0.4909, 0.98, 0.7756], ["O", 0.9974, 0.2646, 0.9519], ["Ge", 0.3861, 0.4651, 0.6748], ["O", 0.0529, 0.7568, 0.6961], ["O", 0.3034, 0.6776, 0.828], ["Ge", 0.7036, 0.8236, 0.788], ["O", 0.3745, 0.8639, 0.4334], ["O", 0.4633, 0.9283, 0.8929], ["Si", 0.7521, 0.0967, 0.925], ["O", 0.5, 0.2639, 0.8683], ["O", 0.6968, 0.5347, 0.8171], ["O", 0.0566, 0.3868, 0.6653], ["O", 0.4142, 0.0902, 0.7471], ["O", 0.9115, 0.3766, 0.5983], ["O", 0.1793, 0.558, 0.8818], ["O", 0.8167, 0.7283, 0.6794], ["O", 0.8982, 0.4016, 0.8096], ["O", 0.2377, 0.1944, 0.6959], ["O", 0.7554, 0.2439, 0.9254], ["Ge", 0.9749, 0.7701, 0.5637], ["O", 0.4489, 0.7521, 0.5965], ["Ge", 0.9897, 0.5221, 0.5171], ["O", 0.1741, 0.3168, 0.8972], ["O", 0.6652, 0.5557, 0.647], ["O", 0.471, 0.2175, 0.5945], ["Si", 0.3234, 0.6056, 0.4862], ["O", 0.0743, 0.3865, 0.5264], ["Ge", 0.5675, 0.2618, 0.8167], ["O", 0.333, 0.6798, 0.528], ["Si", 0.3852, 0.3357, 0.5914], ["O", 0.0077, 0.0918, 0.7149], ["O", 0.0893, 0.8313, 0.7854], ["O", 0.1415, 0.1151, 0.9879], ["Ge", 0.6381, 0.6162, 0.7738], ["O", 0.0014, 0.5548, 0.4635], ["O", 0.851, 0.4405, 0.5205], ["O", 0.671, 0.2206, 0.4598], ["O", 0.2141, 0.2473, 0.4768], ["O", 0.8435, 0.7148, 0.537], ["Si", 0.7029, 0.7093, 0.554], ["O", 0.4104, 0.9356, 0.5311], ["O", 0.8669, 0.3687, 0.4336], ["Ge", 0.1482, 0.8047, 0.7368], ["Ge", 0.614, 0.9434, 0.5167], ["O", 0.8515, 0.8726, 0.993], ["Ge", 0.6856, 0.7142, 0.6493], ["O", 0.8896, 0.0417, 0.9279], ["O", 0.4245, 0.3134, 0.4419], ["O", 0.3072, 0.9521, 0.9578], ["Ge", 0.0564, 0.2103, 0.9034], ["O", 0.9669, 0.6695, 0.0035], ["O", 0.6324, 0.9363, 0.7557], ["Si", 0.8398, 0.5202, 0.8331], ["Si", 0.2187, 0.6966, 0.8686], ["O", 0.9096, 0.9365, 0.6635], ["Si", 0.2399, 0.9437, 0.6207], ["Ge", 0.9152, 0.3261, 0.6496], ["Si", 0.6023, 0.4364, 0.551], ["O", 0.9798, 0.0205, 0.4747], ["O", 0.374, 0.4346, 0.9102], ["O", 0.6895, 0.5324, 0.7302], ["Ge", 0.2578, 0.0838, 0.7354], ["O", 0.7265, 0.2445, 0.834], ["O", 0.613, 0.7835, 0.5227], ["Si", 0.2123, 0.3502, 0.5146], ["O", 0.273, 0.4699, 0.4935], ["Ge", 0.7563, 0.4017, 0.9183], ["Si", 0.227, 0.4493, 0.9111], ["Si", 0.4917, 0.3451, 0.9091], ["Si", 0.6691, 0.4617, 0.6864], ["Ge", 0.5286, 0.2677, 0.4825], ["O", 0.8404, 0.4833, 0.8825], ["O", 0.2306, 0.6791, 0.455], ["O", 0.4752, 0.4462, 0.5767], ["O", 0.5216, 0.0523, 0.8242], ["Si", 0.4222, 0.753, 0.6463], ["O", 0.6867, 0.0497, 0.9684], ["O", 0.4754, 0.6137, 0.774], ["O", 0.5683, 0.4099, 0.5024], ["O", 0.3216, 0.3803, 0.6339], ["O", 0.8584, 0.8469, 0.7844], ["O", 0.0375, 0.8377, 0.9432], ["O", 0.1119, 0.0587, 0.8983], ["O", 0.6573, 0.6562, 0.4328], ["O", 0.6269, 0.6216, 0.9893], ["Ge", 0.9978, 0.9417, 0.9024], ["O", 0.4558, 0.5896, 0.4641], ["O", 0.9207, 0.6409, 0.8259], ["O", 0.0632, 0.6458, 0.5425], ["O", 0.4796, 0.7872, 0.9585], ["O", 0.328, 0.0433, 0.5993], ["O", 0.2641, 0.6955, 0.7453], ["O", 0.9099, 0.9017, 0.8598], ["O", 0.8055, 0.4614, 0.966], ["O", 0.7711, 0.975, 0.5076], ["O", 0.565, 0.983, 0.4655], ["O", 0.9463, 0.232, 0.8659], ["O", 0.6742, 0.0412, 0.8876], ["Si", 0.9976, 0.0543, 0.6661], ["O", 0.3788, 0.6199, 0.6625], ["O", 0.6615, 0.5694, 0.5551], ["Ge", 0.1599, 0.3364, 0.7035], ["O", 0.0586, 0.3143, 0.7449], ["O", 0.5302, 0.4026, 0.6871], ["Si", 0.3847, 0.8579, 0.9278], ["O", 0.1004, 0.7828, 0.8624], ["O", 0.93, 0.1674, 0.6432], ["O", 0.4969, 0.2506, 0.9497], ["O", 0.1587, 0.119, 0.7769], ["O", 0.2082, 0.8464, 0.582], ["O", 0.221, 0.9375, 0.7193], ["Si", 0.9035, 0.0245, 0.52], ["Ge", 0.4466, 0.0852, 0.5635], ["O", 0.2757, 0.4425, 0.7135], ["O", 0.3652, 0.3752, 0.9988], ["O", 0.687, 0.319, 0.5646], ["Ge", 0.9734, 0.7962, 0.8223], ["O", 0.3188, 0.8582, 0.6532], ["O", 0.4031, 0.8516, 0.7863], ["Si", 0.8698, 0.2611, 0.824], ["Si", 0.5753, 0.9639, 0.862], ["Si", 0.9437, 0.7922, 0.6641], ["O", 0.8506, 0.847, 0.4344], ["O", 0.711, 0.7712, 0.5997], ["O", 0.6033, 0.4432, 0.9139]]}, "definitions": "The barrier for holes is the channel's valence edge less the insulator's, and that for electrons is the insulator's conduction edge less the channel's. By our own rule, the glass's valence edge passes over one filled level for every 20 anions, which in oxides usually puts it 0.2 to 0.7 eV under the highest, and with nitrogen can put it further. Its conduction edge passes over up to as many empty levels that are spread over fewer than ten atoms.", "notes_on_the_results": {"why_null": "Most of this design's stacks have no gap, so charge can cross their interfaces and pin the line-up. The mean barriers are left null, as are those of each stack with no gap."}, "run_times": ["r²SCAN and HSE06 on the channel's crystal in our DFT code (8 atoms): 26 s on 16 vCPUs (Intel Xeon).", "melt, quench and vibrations of the glass with PET-MAD, 6 runs (114 atoms): 1,034 to 2,218 s each on 4 vCPUs (AMD EPYC, Intel Xeon).", "r²SCAN relaxation of the glass in our DFT code, 6 runs (114 atoms): 96 to 491 s each on 16 vCPUs (AMD EPYC).", "levels of the glass in our DFT code, once with HSE06 and twice with dielectric-dependent PBE0, 6 runs (114 atoms): 272 to 315 s each on 16 vCPUs (AMD EPYC).", "melt and quench of the insulator on the channel with PET-MAD, 10 runs (230 atoms): 519 to 1,600 s each on 16 vCPUs (AMD EPYC, Intel Xeon).", "r²SCAN relaxation of the stack in our DFT code, 10 runs (230 atoms): 78 to 550 s each on 16 vCPUs (AMD EPYC, Intel Xeon)."]}